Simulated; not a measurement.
{"formula": "La3UO6Cl3", "space_group": "P6_3/m", "property": "elastic stiffness", "method": {"name": "r²SCAN, from the stresses under strains of about 1% with the atoms relaxed, at 0 K", "program": "dft", "known_error": "In our tests of r²SCAN on semiconductors and insulators without moments, the bulk modulus was typically 6% from the measured one (167 crystals), and the shear modulus 4%, mostly too high (57)."}, "notes": ["The constants are the independent ones, in Voigt's notation, with x along a and y in the plane of a and b.", "The first three moduli are a polycrystal's, as Hill's means of Reuss's and Voigt's bounds, and they give the sound speeds and the Debye temperature. The hydrostatic bulk modulus is a single crystal's, in the limit of zero pressure. The minimum conductivity is Cahill's estimate of what vibrations alone would carry in the same solid fully disordered, at high temperature, and isn't the crystal's.", "An elastically stable crystal can still have unstable vibrations.", "The values leave out spin–orbit coupling.", "The remaining notes are on the crystal's structure and ground state.", "Where empty 5f levels set the gap, that in r²SCAN can be far narrower than a hybrid functional's, and we haven't tested it against measurement.", "With spin–orbit coupling a gap in r²SCAN is usually too narrow, so it needn't be nearer the real one than the gap without."], "values": {"bulk_modulus_GPa": 83.2, "shear_modulus_GPa": 41.4, "young_modulus_GPa": 107, "poisson_ratio": 0.29, "elastically_stable": true, "elastic_constants_GPa": {"C11": 129, "C12": 59.3, "C13": 46.4, "C33": 192, "C44": 39.1}, "density_g_per_cm3": 6.38, "hydrostatic_bulk_modulus_GPa": 82.5, "bulk_modulus_bounds_GPa": [82.5, 83.9], "shear_modulus_bounds_GPa": [40.3, 42.6], "universal_anisotropy_index": 0.3, "bulk_over_shear_modulus": 2.01, "young_moduli_along_x_y_z_GPa": [98.5, 98.5, 169], "linear_compressibilities_along_x_y_z_per_TPa": [4.56, 4.56, 3.0], "longitudinal_sound_speed_km_per_s": 4.66, "transverse_sound_speed_km_per_s": 2.55, "mean_sound_speed_km_per_s": 2.84, "debye_temperature_K": 328, "minimum_lattice_thermal_conductivity_W_per_m_K": 0.82}, "structure": {"cell": {"a": 9.564, "c": 5.632}, "sites": [["La", "6h", 0.405, 0.0898, 0.25], ["U", "2c", "1/3", "2/3", 0.25], ["O", "12i", 0.1531, 0.5193, 0.0095], ["Cl", "6h", 0.0578, 0.8075, 0.25]], "relaxed_in": "r²SCAN", "starting_structure": "a calculated one from the Materials Project"}, "ground_state": {"method": "r²SCAN", "program": "dft", "energy_above_hull_meV_per_atom": 0, "magnetic_order": "none"}, "run_times": {"this_property": ["r²SCAN relaxation in a fixed cell for the elastic constants, 5 runs (26 atoms, 45 k-points): from 7 s (2 steps) to 33 s (5 steps) on 16 vCPUs (AMD EPYC), summing to 1.8 min."]}}